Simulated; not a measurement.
{"formula": "MgTa2O6", "space_group": "P4_2/mnm", "property": "the electronic and static permittivities, Born charges and optical vibrations at Γ", "method": {"name": "the dielectric response, starting from the crystal as relaxed in PBE+D3", "program": "our DFT code", "run_in": "PBE+D3", "as_run": ["Our DFT code calculated the response to a field and the vibrations at Γ by perturbation theory in PBE+D3, for the relaxed crystal."], "by_quantity": ["birefringence: PBE+D3, of the electrons alone, at long wavelengths; in size", "refractive index: PBE+D3, of the electrons alone, at long wavelengths"], "in_general": "Perturbation theory gives the electronic permittivity and, except in most magnets, the Born charges. Where it can't take the ground state's functional, another stands in. Harmonic vibrations give the ions' part. Against measurements, r²SCAN's electronic permittivity was typically 5% off (HSE06's 2%), at worst 31% high or 66% low, and the top frequency 3%. Across 120 crystals, r²SCAN's static permittivity was typically 4% off below 20, and 21% above. Our DFT code gives the electrons' response and force constants. A repeat uses VASP. Our own scripts take slopes where runs give only forces or Berry phases, impose symmetry and sum rules, find the modes, and apply Gonze and Lee's formulas."}, "notes": ["Our DFT code calculated the response to a field and the vibrations at Γ by perturbation theory in PBE+D3, for the relaxed crystal."], "structure": {"cell": {"a": 4.742, "c": 9.212}, "sites": [["Mg", "2a", 0, 0, 0], ["Ta", "4e", 0, 0, 0.3322], ["O", "4f", 0.3101, 0.3101, 0], ["O", "8j", 0.2977, 0.2977, 0.3246]], "relaxed_in": "PBE+D3", "starting_structure": "a measured one from the Crystallography Open Database"}, "values": {"electronic_permittivity": 5.07, "static_permittivity": 33.1, "refractive_index": 2.252, "birefringence": 0.104, "lowest_optical_vibration_at_Γ_in_cm⁻¹": 26, "highest_vibration_at_Γ_without_the_longitudinal_shift_in_cm⁻¹": 868, "highest_vibration_at_Γ_with_the_longitudinal_shift_in_cm⁻¹": 868}, "notes_on_the_results": {"notes": ["Electronic permittivity ε∞, with the ions held: 4.92 in the plane of a and b and 5.39 along c, with a mean of 5.07. Well below the gap and above the vibrations, the mean gives a refractive index of 2.252, and the birefringence is 0.104, with the higher index for a field along c.", "Born charges in e, as means over directions: Mg +2.39 (principal values +2.08, +2.52 and +2.58), Ta +7.17 (principal values +6.07, +7.65 and +7.79), O1 −2.60 (principal values −4.14, −2.40 and −1.26), O2 −2.88 (principal values −5.41, −1.90 and −1.33).", "Static permittivity, with the ions free and the cell held: 32.4 in the plane of a and b and 34.4 along c, with a mean of 33.1. Of the 28.0 that the ions add to the mean, 14.0 comes from the vibration at 209 cm⁻¹ (kinetic energy 76% O and 22% Ta), 9.07 from that at 270 cm⁻¹ (79% O and 21% Ta) and 2.35 from that at 510 cm⁻¹ (93% O). The polar vibrations' mean frequency, weighted by what each adds and taken over inverse squares, is 242 cm⁻¹.", "Optical vibrations at Γ, without the longitudinal shift, run from 26 to 868 cm⁻¹, and number 51. The lowest one's kinetic energy is 100% Ta, and the highest one's 99% O. With the field that a long polar wave brings, the polar vibrations reach 861 cm⁻¹ at most, so the highest frequency is still the 868 of one that isn't polar."]}, "run_times": {"this_calculation": ["Our DFT code, PBE+D3 DFPT Γ-point phonons, permittivity and Born charges with their ground state (18 atoms, 75 k-points, 144-point k-mesh for the field's response in a reduced basis): 87 s on 16 vCPUs (Intel Xeon)."]}}